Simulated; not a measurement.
{"subject": "Diffusion of one Mg adatom at a close-packed step of Fe(110)", "series": ["Adatoms at a close-packed step of Fe(110), in which the adatom changes", "Mg adatoms at a close-packed step of metals' bcc (110) faces, in which the substrate's metal changes"], "substrate": "The cell has Fe₈₀ and one adatom, in 9.91 × 10.70 Å at 90°, and is 24.0 Å high. It was cut from the bcc crystal (a = 2.861 Å in RPBE), with close-packed rows along x, and its lowest 40 atoms are held. The slab is the vicinal (5 4 1) face, whose straight steps have no kinks and lie only four or five rows apart. In RPBE the slab's moments of over 0.3 μB are all parallel. The clean slab was relaxed in each semilocal method, also from one random shake, which found nothing lower by over 0.02 eV. No other reconstruction was tried, whatever the real face does.", "method": {"RPBE": "Plane-wave PAW in the DFT code, with a cutoff of 420 eV (the middle of a smooth one), 3 × 3 k-points centred on Γ, Gaussian smearing of 0.15 eV extrapolated to zero, and a dipole correction. Spin is collinear, with a free moment. Each site and saddle is converged to 0.03 eV/Å on DFT's own forces, and each saddle's DFT curvature along its path is negative or nearly zero, unless a doubt says otherwise. Forces had an SCF tolerance of 1e-6 eV an atom, which is looser than the default. Each energy had the default, and the program's search for lower electronic states. In a magnetic slab that search keeps the order of the slab's moments.", "r²SCAN+rVV10": "Converged in the same way at its own lattice constant (-0.2%), with a cutoff of 510 eV. Its points began at RPBE's, and it had no search of its own for other sites or paths.", "search": "The learned potential PET-OMat-S v1.0.0, corrected to this case's 228 RPBE points, proposed the structures. From 20 unlike places it found 6 sites and traced 9 paths between sites, and 6 exchanges with one surface atom, of which DFT followed the lowest if it came within about 0.6 eV of the hops. Every energy here is DFT's, but which sites a saddle joins, and the stability of each point in other directions, rest on that corrected potential.", "left_out": "The energies have no zero-point or thermal part, and no spin–orbit coupling. The cell is neutral, and the surface has no defects but those named."}, "known_errors": ["Against 5 measured barriers along steps, r²SCAN+rVV10's median error is 35% (0.27 eV), and against 10 measured Ehrlich–Schwoebel barriers it is 0.15 eV (120% of their mean size), with 0.68 eV the worst. PBEsol's are 39% and 136%, and RPBE's 30% and 98%. Always guessing the median measured value would err by 18% and 0.05 eV (44%), so both miss our marks. It was noticed afterwards that one measured descent probably counts from a trap at the step's brink. Counted so, r²SCAN+rVV10's median error falls to 0.10 eV (85%), which still misses. Real steps have kinks, at which descent can be easier. On flat faces, mostly of metals, r²SCAN+rVV10's barriers have a median error of 26% against 87 measurements, which misses our mark of 20%.", "Against 26 measured adsorption energies of metal atoms, nearly all on metals, r²SCAN+rVV10's median error is 26% (0.53 eV; always guessing the measured median gives 15%), and it binds too strongly in 21. That misses our mark of 10%.", "A harder search from other starts, begun on another potential, was made for 7 random cases of this sort (1 slower one had not ended, and may do worse). It changed none of 27 barriers by over 0.03 eV, and 1 more had a value in only one of the searches. Rearranged structures are only met by chance, and it met one over 0.1 eV below the usual search's lowest in none of those cases.", "In 4 random cases at steps, one more layer with a finer k-mesh and more vacuum changed barriers by a mean of 0.02 eV (4% of their mean size) and at most 0.05 eV, and adsorption energies by a mean of 0.01 eV (1% or less of their mean size) and at most 0.01 eV. It changed one case's Ehrlich–Schwoebel barriers by more, from +0.09 to -0.06 eV by a hop, and from -0.07 to -0.16 by exchange. Wider terraces weren't tried. "], "meanings": "An adsorption energy is from the clean slab and the free atom, and is negative where the atom binds. The terrace's hop runs along the step, between the first and second rows behind the edge's own. A barrier for descending counts from the lowest site at the brink, or from the terrace's if the brink has none. An Ehrlich–Schwoebel barrier is the descent's saddle less that of the terrace's hop. In an exchange the adatom takes the place of an atom of the edge, and pushes it out to the step's foot. Exchange on the terrace and along the foot isn't covered, though on some (100) faces it is the terrace's easier move.", "doubts": ["Some of these results are doubtful; see the notes after them."], "energies_eV": {"barrier for hopping on the terrace": {"RPBE": 0.07, "r²SCAN+rVV10": 0.087}, "barrier for hopping along the step's foot": {"RPBE": 0.096, "r²SCAN+rVV10": 0.081}, "barrier for descending by a hop": {"RPBE": 0.771, "r²SCAN+rVV10": 1.022}, "Ehrlich–Schwoebel barrier, by a hop": {"RPBE": 0.701, "r²SCAN+rVV10": 0.935}, "barrier for descending by exchange": {"RPBE": 0.679, "r²SCAN+rVV10": 0.878}, "Ehrlich–Schwoebel barrier, by exchange": {"RPBE": 0.609, "r²SCAN+rVV10": 0.791}, "energy at the step's foot, from the terrace": {"RPBE": -0.313, "r²SCAN+rVV10": -0.208}, "adsorption energy at the step's foot": {"RPBE": -2.078, "r²SCAN+rVV10": -2.649}}, "rates_per_second": {"about": "At 25, 100, 250 and 400 °C, for crossing one copy of that saddle from the site that its barrier counts from, by transition-state theory with no tunnelling or recrossing. Every method takes RPBE's prefactors, which treat the adatom alone, on a held slab, as a quantum harmonic oscillator. The prefactors haven't been checked against measurements, and an error of 0.1 eV in a barrier changes a rate 49-fold at 25 °C and 5.6-fold at 400 °C.", "hopping on the terrace": {"prefactor": "2.1e12, 2.1e12, 2.1e12, 2.1e12 (from vibrations of 1.8, 2.9 and 6.9 THz at the site, and 2.5 and 7.1 THz across the saddle)", "RPBE": "1.4e11, 2.4e11, 4.5e11, 6.4e11", "r²SCAN+rVV10": "7.2e10, 1.4e11, 3.1e11, 4.7e11"}, "hopping along the step's foot": {"prefactor": "2.6e12, 2.6e12, 2.6e12, 2.6e12 (from vibrations of 2.6, 5.0 and 6.8 THz at the site, and 4.9 and 7.0 THz across the saddle)", "RPBE": "6.3e10, 1.3e11, 3.1e11, 5.0e11", "r²SCAN+rVV10": "1.1e11, 2.1e11, 4.4e11, 6.5e11"}, "descending by a hop": {"prefactor": "3.2e12, 3.2e12, 3.2e12, 3.2e12 (from vibrations of 1.8, 2.9 and 6.9 THz at the site, and 2.0 and 5.9 THz across the saddle)", "RPBE": "3.0e-1, 1.2e2, 1.2e5, 5.4e6", "r²SCAN+rVV10": "1.7e-5, 5.1e-2, 4.6e2, 7.1e4"}, "descending by exchange": {"prefactor": "2.1e12, 2.1e12, 2.1e12, 2.1e12 (assumed to be that for hopping on the terrace, so these rates may be tenfold off or more)", "RPBE": "7.1e0, 1.4e3, 6.1e5, 1.8e7", "r²SCAN+rVV10": "3.1e-3, 3.0e0, 7.4e3, 5.7e5"}}, "sites_and_saddles_in_RPBE": {"terrace site": {"nearest_neighbours_A": "1 Fe at 2.60, 1 Fe at 2.66, 1 Fe at 2.84, 1 Fe at 2.98", "distance_beyond_the_edge's_row_A": -3.61, "height_over_the_edge's_row_A": 2.19, "most_displaced_atom_of_the_slab": "Fe, by 0.08 Å", "adatom's_Bader_charge_e": 1.0, "adatom's_Hirshfeld_moment_muB_along_the_top_layer's": -0.03, "change_in_the_work_function_eV": -0.58, "atoms_around_the_adatom_A": "Mg 0.00 0.00 0.00; Fe 0.88 0.64 -2.37; Fe -0.78 -1.70 -1.90; Fe -1.59 0.61 -2.28; Fe 1.68 -1.65 -1.83; Fe 0.04 2.94 -2.63; Fe -3.23 -1.67 -1.80; Fe 3.34 0.63 -2.25; Fe 0.04 -0.88 -4.09; Fe 0.16 -3.93 -1.43"}, "saddle on the terrace": {"energy_over_the_terrace_site_eV": 0.07, "nearest_neighbours_A": "1 Fe at 2.56, 1 Fe at 2.62", "distance_beyond_the_edge's_row_A": -3.57, "height_over_the_edge's_row_A": 2.24, "most_displaced_atom_of_the_slab": "Fe, by 0.10 Å", "adatom's_Bader_charge_e": 0.95, "adatom's_Hirshfeld_moment_muB_along_the_top_layer's": 0.01, "change_in_the_work_function_eV": -0.59, "adatom's_rough_share_of_the_motion_along_the_path": 0.98, "atoms_around_the_adatom_A": "Mg 0.00 0.00 0.00; Fe -0.36 0.66 -2.44; Fe 0.51 -1.65 -1.97; Fe -1.95 -1.61 -1.86; Fe 2.09 0.66 -2.29; Fe -2.82 0.67 -2.31; Fe 2.97 -1.64 -1.87; Fe -1.18 2.98 -2.71"}, "saddle of the descent by a hop": {"energy_over_the_terrace_site_eV": 0.771, "nearest_neighbours_A": "1 Fe at 2.55, 1 Fe at 2.86", "distance_beyond_the_edge's_row_A": 1.1, "height_over_the_edge's_row_A": 2.02, "most_displaced_atom_of_the_slab": "Fe, by 0.15 Å", "adatom's_Bader_charge_e": 0.71, "adatom's_Hirshfeld_moment_muB_along_the_top_layer's": 0.11, "change_in_the_work_function_eV": -0.53, "adatom's_rough_share_of_the_motion_along_the_path": 0.98, "atoms_around_the_adatom_A": "Mg 0.00 0.00 0.00; Fe -0.72 0.77 -2.32; Fe 1.73 0.69 -2.17; Fe -3.14 0.68 -2.14; Fe 0.77 -0.84 -3.86; Fe 0.85 2.99 -2.55"}, "saddle of the descent by exchange": {"energy_over_the_terrace_site_eV": 0.679, "nearest_neighbours_A": "1 Fe at 2.66, 1 Fe at 2.75, 1 Fe at 2.77, 1 Fe at 2.82, 1 Fe at 3.02", "distance_beyond_the_edge's_row_A": -0.65, "height_over_the_edge's_row_A": 1.68, "most_displaced_atom_of_the_slab": "Fe, by 1.54 Å, with its neighbours 1 Fe at 2.36, 1 Fe at 2.37, 1 Fe at 2.63, 1 Fe at 2.75, 1 Mg at 2.77 Å", "adatom's_Bader_charge_e": 1.07, "adatom's_Hirshfeld_moment_muB_along_the_top_layer's": -0.05, "change_in_the_work_function_eV": -0.39, "adatom's_rough_share_of_the_motion_along_the_path": 0.15, "atoms_around_the_adatom_A": "Mg 0.00 0.00 0.00; Fe -1.15 1.34 -1.99; Fe 1.36 1.40 -1.93; Fe 0.03 -2.45 -1.28; Fe 2.16 -0.94 -1.54; Fe -2.42 -0.96 -1.53; Fe 0.43 -0.21 -3.58"}, "site at the step's foot": {"energy_over_the_terrace_site_eV": -0.313, "nearest_neighbours_A": "1 Fe at 2.63, 1 Fe at 2.67, 1 Fe at 2.76, 1 Fe at 2.85, 1 Fe at 3.04, 1 Fe at 3.05", "distance_beyond_the_edge's_row_A": 2.55, "height_over_the_edge's_row_A": 0.23, "most_displaced_atom_of_the_slab": "Fe, by 0.14 Å", "adatom's_Bader_charge_e": 1.21, "adatom's_Hirshfeld_moment_muB_along_the_top_layer's": -0.07, "change_in_the_work_function_eV": -0.3, "atoms_around_the_adatom_A": "Mg 0.00 0.00 0.00; Fe -0.88 -1.39 -2.05; Fe 0.73 0.94 -2.39; Fe -0.75 2.57 -0.68; Fe 1.58 -1.34 -1.96; Fe -1.74 0.92 -2.32; Fe 1.67 2.45 -0.70; Fe -0.04 -3.62 -1.50; Fe -3.34 -1.32 -1.90; Fe 3.20 0.93 -2.37; Fe -3.23 2.46 -0.70"}, "saddle along the step's foot": {"energy_over_the_terrace_site_eV": -0.218, "nearest_neighbours_A": "1 Fe at 2.56, 1 Fe at 2.66, 1 Fe at 2.73", "distance_beyond_the_edge's_row_A": 2.59, "height_over_the_edge's_row_A": 0.26, "most_displaced_atom_of_the_slab": "Fe, by 0.18 Å", "adatom's_Bader_charge_e": 1.18, "adatom's_Hirshfeld_moment_muB_along_the_top_layer's": -0.06, "change_in_the_work_function_eV": -0.32, "adatom's_rough_share_of_the_motion_along_the_path": 0.97, "atoms_around_the_adatom_A": "Mg 0.00 0.00 0.00; Fe 0.32 -1.37 -2.13; Fe -0.59 0.96 -2.41; Fe 0.42 2.59 -0.76; Fe 1.88 0.95 -2.37; Fe -2.14 -1.29 -1.95; Fe -2.01 2.47 -0.71; Fe 2.76 -1.31 -1.94; Fe 2.89 2.50 -0.71; Fe -3.06 0.97 -2.42; Fe 1.15 -3.60 -1.54; Fe -1.33 -3.59 -1.55"}}, "clean_surface": {"work_function_eV": {"RPBE": 4.31, "r²SCAN+rVV10": 4.61}, "largest_Hirshfeld_moment_of_an_atom_muB": {"RPBE": 3.01, "r²SCAN+rVV10": 3.13}}, "free_atom": {"moment_muB": {"RPBE": 0.0, "r²SCAN+rVV10": 0.0}}, "notes_on_the_results": {"doubts": ["The search in RPBE ended with a site or path that DFT hadn't converged and that might change a barrier."]}, "run_times": ["r²SCAN+rVV10 relaxation of a bulk metal in the DFT code (1 atoms): 10 s on 8 vCPUs (AMD EPYC).", "r²SCAN+rVV10 relaxation of a clean slab (80 atoms): 50 s on one H100.", "RPBE relaxation of a bulk metal in the DFT code (1 atoms): 7 s on 8 vCPUs (AMD EPYC).", "RPBE relaxation of a clean slab, 2 runs (80 atoms): 13 to 34 s each on one H100.", "search for sites and paths on the learned potential PET-OMat-S v1.0.0 (81 atoms): 291 s on 8 vCPUs (AMD EPYC).", "RPBE single points that steer the search in the DFT code, 23 runs (81 atoms): 10 to 27 s each on one H100.", "search for sites and paths on the learned potential PET-OMat-S v1.0.0, corrected to the DFT points so far, 11 runs (81 atoms): 398 to 1,771 s each on 8 vCPUs (AMD EPYC, Intel Xeon).", "RPBE points that settle a minimum, and its search for lower states, in the DFT code, 10 runs (81 atoms): 28 to 101 s each on one H100.", "RPBE points that settle a saddle, and its search for lower states, in the DFT code, 15 runs (81 atoms): 35 to 169 s each on one H100.", "search for sites and paths on the learned potential PET-OMat-S v1.0.0, corrected to the DFT points so far (81 atoms): 622 s on 16 vCPUs (AMD EPYC).", "RPBE single point of a clean slab, with the search for lower states, in the DFT code (80 atoms): 22 s on one H100.", "RPBE states of a free atom in the DFT code (1 atoms): 7 s on 8 vCPUs (AMD EPYC).", "RPBE single points for the adatom's vibrations in the DFT code, 5 runs (81 atoms): 27 to 57 s each on one H100.", "r²SCAN+rVV10 single point of a clean slab, with the search for lower states, in the DFT code (80 atoms): 30 s on one H100.", "r²SCAN+rVV10 states of a free atom in the DFT code (1 atoms): 47 s on 8 vCPUs (AMD EPYC).", "r²SCAN+rVV10 points that settle a saddle, and its search for lower states, in the DFT code, 4 runs (81 atoms): 59 to 219 s each on one H100.", "r²SCAN+rVV10 points that settle a minimum, and its search for lower states, in the DFT code, 2 runs (81 atoms): 45 to 50 s each on one H100."]}